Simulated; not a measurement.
{"formula": "AlTaO4", "space_group": "Pbcn", "property": "point defect", "of": {"defect": "interstitial O"}, "method": {"name": "r²SCAN supercell at one k-point, searched from several starting structures in PBEsol, corrected for its size, and set against HSE06's band edges", "program": "VASP 6.6.1, with our DFT code for the band edges and the permittivity, and pydefect 0.10.1 for the correction", "known_error": "This sort of defect wasn't checked systematically, but donors' levels deeper than 0.1 eV were 0.4 eV from measured ones on average, and anion vacancies' 0.6 eV; formation energies were 0.5 eV off for Schottky and Frenkel pairs, nearly all in halides, and a like calculation of neutral oxygen vacancies was 0.8 eV off."}, "notes": ["Charges from +2 to −2 were calculated, in a supercell of 96 atoms whose images lie 9.5 Å apart. There, at one mean-value k-point, away from Γ, VASP relaxed 16 defect structures with PBEsol, and then, with r²SCAN, the best at each charge that the defect held. A relaxation stops, often at its first step in the second functional, once it is predicted to gain under 4 meV more in the first or 8 meV in the second, and that gain is counted. One that runs out of steps may have up to 50 meV left. The size correction (after Kumagai and Oba) uses a static permittivity of 17 to 46 by axis.", "O₂ is taken as no richer than at 1000 K and 1 bar, and all else is at 0 K.", "The remaining notes are on the crystal's structure and ground state.", "In a wide-gap oxide of Ti, V, Nb, Ta, Mo or W, the gap in r²SCAN is typically 0 to 15% below the measured edge of absorption, by our tests."], "structure": {"cell": {"a": 4.473, "b": 11.286, "c": 4.759}, "sites": [["Al", "4c", 0, 0.0651, 0.25], ["Ta", "4c", 0, 0.3319, 0.25], ["O", "8d", 0.2261, 0.1873, 0.081], ["O", "8d", 0.2329, 0.0573, 0.5771]], "relaxed_in": "r²SCAN", "starting_structure": "a measured one from the Crystallography Open Database"}, "values": {"host_band_gap_eV": 4.96, "stable_charges": [2, 1, 0, -2], "transition_levels": [{"charges": "+2/+1", "above_valence_band_eV": 0.76, "below_conduction_band_eV": 4.2}, {"charges": "+1/0", "above_valence_band_eV": 1.22, "below_conduction_band_eV": 3.73}, {"charges": "0/-2", "above_valence_band_eV": 3.15, "below_conduction_band_eV": 1.81}], "formation_energy_with_fermi_level_at_valence_band_top_eV": {"+2": 1.85, "+1": 2.6, "0": 3.83, "-1": 7.32, "-2": 10.13}, "formation_energy_with_fermi_level_in_mid_gap_eV": 3.83, "growth_for_these_energies": {"favours_the_defect": "most", "chemical_potentials_from_elements_at_0_K_eV": {"O": -1.1}, "in_equilibrium_with": ["O₂ gas at 1000 K and 1 bar"]}, "opposite_growth": {"chemical_potentials_from_elements_at_0_K_eV": {"O": -4.37}, "in_equilibrium_with": ["solid Al₂O₃ from the Materials Project", "solid Al₂Ta₆O₁₁ from our own calculations"], "adds_to_formation_energy_eV": 3.27}, "unpaired_electrons": {"+2": 0, "+1": 1, "0": 0, "-2": 0}, "capture_of_a_carrier": {"charge_before": -2, "captures": "hole", "zero_phonon_line_eV": 2.81, "relaxation_energy_eV": 1.32, "mean_phonon_energy_meV": 55, "huang_rhys_factor": 24.2, "classical_barrier_to_nonradiative_capture_eV": 0.42, "emission_peak_if_radiative_eV": 1.49, "emission_width_at_300_K_eV": 0.71}}, "ground_state": {"method": "r²SCAN", "program": "our DFT code", "energy_above_hull_meV_per_atom": 0, "magnetic_order": "none"}, "notes_on_the_results": {"notes": ["Aligned by the mean electrostatic potential, HSE06's valence-band top lies 0.79 eV below r²SCAN's, and its conduction-band bottom 0.28 eV above r²SCAN's, whose gap is 3.88 eV with the supercell's settings. These values leave out spin–orbit coupling, which narrows the ground state's gap by 0.02 eV. Unless it is said below, a deep level stays put while those edges move, so its depth changes by that edge's shift.", "The level (0/−2) takes more than one electron at once (negative U), and there the charge −1 lies 0.34 eV higher.", "At a charge of −2, it has 1 Al at 1.88 Å, 3 Ta at 2.14 to 2.55 Å and 2 O at 2.15 to 2.27 Å, and one O atom has moved 1.1 Å away from it. At a charge of 0, it has 1 O at 1.46 Å, and one O atom has moved 0.8 Å away from it. At a charge of +1, with one unpaired electron and 68% of the atoms' spin on two O, it has 1 O at 1.35 Å. At a charge of +2, it has 2 O at 1.45 to 1.53 Å.", "From its element at 0 K, whatever else that would form, it costs 1.10 eV less.", "At a charge of −2 the defect can capture a hole from the valence-band top, which frees 2.81 eV. The atoms then move, by 4.0 amu^½ Å in mass-weighted distance, and give 1.32 eV to phonons, so the emission peaks at 1.49 eV. Of that relaxation, 0.33 eV is the correction for the cell's size, mostly for the ions' polarisation beyond it. The motion and its forces are only those within the cell. By the forces that set off that motion, the phonons' mean energy is 55 meV, and so the Huang–Rhys factor is 24. That makes the band 0.63 eV wide at half its height in the cold, and 0.71 eV at 300 K. The two states' parabolas cross 0.42 eV up, which is the classical barrier to capture without light. Any error in HSE06's gap passes into these energies. This capture is at the level (−1/−2), 2.81 eV above the valence-band top and 2.15 eV below the conduction-band bottom. That isn't among the levels above, since the state at a charge of −1 misses being stable by 0.34 eV where it comes nearest. In that state, with one unpaired electron and 85% of the atoms' spin on two O, it has 3 O at 1.90 to 2.20 Å and 2 Ta at 1.98 Å. Stiff modes rule the phonons' mean energy, so the Huang–Rhys factor is a lower bound. The hole is taken from its band's edge, though by this method it first traps itself in this crystal, by 0.70 eV, which would lower the zero-phonon line by as much. In our tests in GaN, this method's emission peaks were 0.15 to 0.9 eV too low.", "The level (+2/+1) lies inside r²SCAN's own valence band, and would leave the gap if it moved with that edge to HSE06's. By this method, the last hole at a charge of +2 is bound hardly more deeply, if at all, than one that traps itself in the perfect crystal, which gains 0.70 eV with its self-interaction avoided. So it may belong or pass to the host, and that charge may not be stable. Each charge's spin was chosen in PBEsol, at a k-point that splits degenerate levels, so a higher one may be the true one. Only its likeliest places were calculated, so a lower one may have been missed. Only the nearest neighbours are listed, so longer bonds may be left out. In such a compound of Ta, HSE06's gap may be too wide as well as too narrow, and the levels' depths err with it. The edges' error also passes into the formation energies of charged states, and of those with a shallow or localised carrier."]}, "run_times": {"this_property": ["Our DFT code, r²SCAN single point (24 atoms, 40 k-points): 12 s on 4 vCPUs (Intel Xeon Platinum 8259CL).", "Our DFT code, HSE06 single point with band energies (24 atoms, 30 k-points, bands at 3 k-points): 61 s on 16 vCPUs (AMD EPYC).", "Our DFT code, r²SCAN single point with band energies (24 atoms, 108 k-points, bands at 4 k-points): 14 s on 4 vCPUs (AMD EPYC).", "Our DFT code, r²SCAN DFPT Γ-point phonons, permittivity and Born charges with their ground state (24 atoms, 40 k-points, further k-points of its own for the field's response): 39 s on 16 vCPUs (AMD EPYC).", "pydefect, finite-size charge corrections, 24 runs: 2 to 11 s each on 4 vCPUs, summing to 87 s.", "Its runs, timed or not, include those on the perfect crystal, and any on an element, but not those behind its hull of competing phases."]}}